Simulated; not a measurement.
{"property": "migration barrier, by several methods", "host": "Si2N2O", "host_structure": "orthorhombic", "defect": "interstitial Ti", "charge": 2, "unpaired_electrons": 2, "definition": "The highest point of the lowest path that was found on which the guest can travel without end in at least one direction, counted from the defect's lowest form (a form is a relaxed local minimum), at a fixed charge and spin. As for diffusion in equilibrium, the path needn't pass through that form, though a guest that starts there has to get out of it first. The guest may take a host atom's site while that atom stays beside it (within 3.3 Å for the lowest form, unless the path has a lower one, and about 4.7 Å on the way, or 0.3 Å more in the larger cell). It leaves out the energy to form the defect, and any trapping at others. That path is r²SCAN's, for travel along [0 0 1]. A rough first look in r²SCAN tried the charges +4, +3 and +2. This one was taken as the lowest of those over part of the gap. It needn't be the stable one at a given Fermi level.", "in_every_method": "The structures are r²SCAN's, in fixed supercells on the host's r²SCAN lattice, and the other methods' values are at those. A method shares the doubts of those that it builds on. There is no zero-point, thermal or spin–orbit term, and the two functionals have no added dispersion term. The number of unpaired electrons is held. A charged cell has a uniform background, and no correction, which would nearly cancel in a barrier.", "check_against_measurements": "The only measured barriers of interstitials in oxides were of H, Li and He in TiO₂, SnO₂ and In₂O₃. The methods agreed far better with each other than with those. The search can miss a lower form or path, which no later method would mend, and a measured barrier can include trapping or be along a harder direction.", "methods": [{"method": "r²SCAN", "program": "dft", "how": "Plane-wave PAW DFT, on the host's r²SCAN lattice, with the supercell fixed and all atoms free. Forms were relaxed from many starts and joined by climbing-image elastic bands, in r²SCAN at 420 eV, in 80 sites with one mean-value k-point. The search then went on from its low forms and hops in 240 sites with the Γ point. In all it took 101 relaxations and 59 bands in r²SCAN. r²SCAN's barrier is from single points on the deciding structures, at 520 eV with one mean-value k-point. Those runs were made earlier, and aren't among the times below.", "known_error": "It missed 5 measured barriers in oxides by 0.42 eV on average (at worst 1.16 too low).", "barrier_eV": 0.9}, {"method": "HSE06", "program": "dft", "how": "r²SCAN's value, plus the change from r²SCAN to HSE06 in self-consistent single points, in 80 sites at 520 eV with one mean-value k-point.", "known_error": "It missed 5 measured barriers in oxides by 0.44 eV on average (at worst 1.17 too low).", "barrier_eV": 0.87}, {"method": "RPA+ on r²SCAN's orbitals", "program": "dft", "how": "r²SCAN's value, plus the change from r²SCAN to exact exchange with random-phase correlation and a local short-range correction, evaluated once on r²SCAN's orbitals. That is for the whole cell of 80 sites at 500 eV, without the cores' correlation, at the one k-point (½, ½, 0).", "known_error": "It missed 5 measured barriers in oxides by 0.47 eV on average (at worst 1.16 too low). Another k-point moved its change by up to 0.24 eV in a test with a small gap, and by 0.03 or less in four others.", "barrier_eV": 0.95, "each_run_with_its_scf": ["11.7 minutes on 32 vCPUs, with 20 GiB", "11.9 minutes on 32 vCPUs, with 20 GiB"]}, {"method": "RPA+ on HSE06's orbitals", "program": "dft", "how": "HSE06's value, plus the change from HSE06 to exact exchange with random-phase correlation and a local short-range correction, evaluated once on HSE06's orbitals. That is for the whole cell of 80 sites at 500 eV, without the cores' correlation, at the one k-point (½, ½, 0).", "known_error": "It missed 5 measured barriers in oxides by 0.47 eV on average (at worst 1.16 too low). Other k-points moved its change by up to 0.05 eV in five hops in Si and Ge.", "barrier_eV": 0.95, "each_run_with_its_scf": ["14.2 minutes on 32 vCPUs, with 30 GiB", "14.5 minutes on 32 vCPUs, with 30 GiB"]}, {"method": "CCSD(T) embedded in RPA+", "program": "dft", "how": "The value in RPA+ on HSE06's orbitals, plus the change when coupled cluster with singles, doubles and perturbative triples replaces it for 50 electrons on and around 1 Ti, 2 O and 3 N, in the same cell and at the same k-point. It keeps about 8 to 11 virtual natural orbitals for each occupied one, with an MP2 correction for more. The rest of the crystal stays in RPA+.", "known_error": "It missed 5 measured barriers in oxides by 0.46 eV on average (at worst 1.13 too low). A larger region or more virtual orbitals moved it by up to 0.03 eV in five simple closed-shell hops.", "barrier_eV": 0.97, "each_run_with_its_scf_and_rpa": ["44.7 minutes on 60 vCPUs, with 60 GiB", "43.1 minutes on 60 vCPUs, with 60 GiB"]}], "warnings_in_those_runs": {"correlation_precision": "With these settings, the correlated method runs partly below double precision."}, "structures": {"about": "r²SCAN's places in the smaller cell, in Å, of the atoms near the change, at the minimum and then at the saddle, where like atoms are paired by nearness. The saddle needn't lie beside the minimum, so the arrows needn't show a single hop, and an atom's periodic image may be nearer to the guest than the place that is shown. A star marks CCSD(T)'s region.", "unit_cell_ang": [[8.884, 0.0, 0.0], [0.0, 5.501, 0.0], [0.0, 0.0, 4.856]], "supercell_ang": [[8.884, -5.501, 0.0], [8.884, 5.501, 0.0], [0.0, -5.501, 9.712]], "atoms": ["Ti* 0.00 0.00 0.00 → -0.14 -0.69 -0.83", "O* 0.00 -2.13 0.42 → -0.02 -2.35 0.35", "O* 0.00 0.94 -1.96 → 0.02 1.02 -2.10", "N* -2.36 -1.22 -0.22 → -2.31 -1.26 -0.24", "N* 1.86 1.43 -0.16 → 1.93 1.51 -0.21", "N* -1.86 1.43 -0.16 → -1.84 1.42 -0.20", "N 2.36 -1.22 -0.22 → 2.23 -1.20 -0.25", "O 0.00 0.92 2.59 → 0.01 0.98 2.72", "Si -1.63 1.35 -1.90 → -1.62 1.38 -1.91", "Si 1.63 1.35 -1.90 → 1.64 1.41 -1.90", "Si -1.61 -2.56 0.59 → -1.65 -2.64 0.61", "Si 1.60 -2.56 0.59 → 1.61 -2.59 0.60", "Si 2.91 0.24 0.58 → 2.83 0.25 0.56", "Si -2.91 0.24 0.58 → -2.83 0.22 0.58", "N -2.51 0.10 -2.64 → -2.45 0.06 -2.63", "Si -2.85 -1.42 -1.89 → -2.86 -1.45 -1.89", "N -1.92 -2.66 -2.63 → -1.88 -2.67 -2.61", "Si 2.84 -1.42 -1.89 → 2.82 -1.41 -1.89", "N 2.51 0.10 -2.64 → 2.49 0.11 -2.63"]}, "run_times": ["r²SCAN single point, in the DFT code, 2 runs (81 atoms): 12 to 17 s each on 16 vCPUs (AMD EPYC).", "HSE06 single point, in the DFT code, 2 runs (81 atoms): 98 to 120 s each on 16 vCPUs (AMD EPYC).", "RPA+ single point on r²SCAN's orbitals, in the DFT code, 2 runs (81 atoms): 702 to 718 s each on 32 vCPUs (AMD EPYC).", "RPA+ single point on HSE06's orbitals, in the DFT code, 2 runs (81 atoms): 851 to 872 s each on 32 vCPUs (AMD EPYC).", "CCSD(T) within RPA+ single point on HSE06's orbitals, in the DFT code, 2 runs (81 atoms): 2,586 to 2,684 s each on 60 vCPUs (Intel Xeon)."]}